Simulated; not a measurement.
{"formula": "Nb5MoMn4", "space_group": "P4/mmm", "property": "magnetic ground state among collinear orders", "method": {"name": "r²SCAN", "program": "dft", "known_error": "On metals of V to Ni other than oxides and halides in our tests, it told rightly whether a magnet has a net moment or is an antiferromagnet in 82 of 96, made strong magnets' net moments 14% too large on average, and gave moments to 13 of 22 that have no magnetic order. Its competing phases and elements may have used any of our builds. Put on one zero, their energies agreed within 0.13 meV per atom in nine of ten, but about one magnetic run in fifty ended in another state."}, "structure": {"cell": {"a": 3.086, "c": 15.474}, "sites": [["Nb", "1a", 0, 0, 0], ["Nb", "2g", 0, 0, 0.1964], ["Nb", "2g", 0, 0, 0.3935], ["Mo", "1d", 0.5, 0.5, 0.5], ["Mn", "2h", 0.5, 0.5, 0.0979], ["Mn", "2h", 0.5, 0.5, 0.2936]], "relaxed_in": "r²SCAN", "starting_structure": "a calculated one from the Alexandria database"}, "values": {"magnetic_order": "none", "kind_of_order_is_decided_in_this_method": true, "net_moment_μB_per_formula_unit": 0.0}, "ground_state": {"method": "r²SCAN", "program": "dft", "energy_above_hull_meV_per_atom": 87}, "notes_on_the_results": {"notes": ["No lower state came from starting with parallel or opposed spins."]}}